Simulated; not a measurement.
{"material": "amorphous Si₃₀Ge₂₀Se₃₁Te₁₉", "family": "selector and phase-change alloys", "design": {"base": "Ge", "second": "Si", "second_percent": 30, "third": "Te", "third_percent": 19, "fourth": "Se", "fourth_percent": 31}, "nominal_atomic_percent": {"Ge": 20.0, "Se": 31.0, "Si": 30.0, "Te": 19.0}, "method": "One cell of this glass, which learned potentials quenched from the melt and DFT then relaxed. One cell's values scatter about the glass's. The melts were cooled under a load, which was chosen to bring six trial glasses near their measured densities. So fast a quench leaves more disorder than a real glass has, and the composition may really crystallise or unmix. VASP then calculated the cells in r²SCAN+rVV10 at one k-point, without spin. A learned potential proposes how the ions follow a strain or a field, and directions in which it slides are pinned. That can leave one cell's modulus a fifth too high. The moduli are Voigt's averages, an upper bound. Neighbours are counted within 0.4 Å of the sum of their covalent radii but not across four-membered rings, and their means are over the atoms. The mean bond length averages each kind of bond's median. The formation energy is from the elements' crystals and molecules, with no correction. The electrons' responses are plain r²SCAN's. The spectrum is of independent electrons on a finer mesh, with the empty bands raised by HSE06's shift. Tauc's line is fitted where α is 100,000 to 400,000 per cm. The index is at 1550 nm, from that spectrum alone. The index leaves out the defects' absorption, below the Tauc gap or under 0.25 eV in r²SCAN. A nearly gapless cell's index can be a fifth from the others'.", "check_against_measurements": {"summary": "Against measurements on chalcogenide films and glasses, this method's mean error, and its root-mean-square error in a change, were: density 3% low and 4% (32 cases, and 1 with no value); Young's modulus 14% low and 20% (32 cases); index 7% high and 11% (18 cases); dielectric constant κ 4% high and 24% (8 cases, and 2 with no value); Tauc gap 22% low and 29% (27 cases). Over amorphous materials of all sorts, they were 1% high and 2% for 50 bond lengths, and 1% high and 13% for 53 coordination numbers. Between like materials the Tauc gap did no better than predicting no change. There were too few cases to judge dielectric constant κ. No formation energy or thermal conductivity was compared.", "properties": {"density": {"bar": "met", "least_change_taken_as_resolved": "10%"}, "Young's modulus": {"bar": "missed, with an error in a change of 20%, against a bar of 13% and 44% for predicting no change", "least_change_taken_as_resolved": "22%"}, "refractive index": {"bar": "missed, with an error in a change of 11%, against a bar of 3.5% and 22% for predicting no change", "least_change_taken_as_resolved": "13%"}, "mean bond length": {"bar": "missed, with an error in a change of 2.7% among films, against a bar of 2% and 22% for predicting no change", "least_change_taken_as_resolved": "4%"}, "mean coordination number": {"bar": "missed, with an error in a change of 13% (15% among films), against a bar of 10% and 69% for predicting no change", "least_change_taken_as_resolved": "17%"}}, "failed": {"Tauc gap, between like materials": "an error in a change of 29%, against a bar of 9% and 24% for predicting no change"}}, "atoms_in_the_cell": {"Ge": 20, "Se": 31, "Si": 30, "Te": 19}, "density_g_per_cm3": 4.197, "youngs_modulus_gpa": 32.227, "mean_coordination": 2.94, "mean_bond_length_angstrom": 2.438, "formation_energy_ev_per_atom": -0.092, "bulk_modulus_gpa": 24.745, "shear_modulus_gpa": 12.56, "failures": [], "structure_from_the_learned_potential": {"cubic_cell_side_angstrom": 14.188, "positions_angstrom": {"Ge": [[9.915, 2.82, 3.595], [0.086, 7.936, 11.657], [12.2, 4.011, 3.345], [11.156, 9.906, 12.445], [3.889, 9.123, 13.672], [2.484, 11.204, 8.681], [7.478, 2.117, 12.704], [9.373, 8.094, 12.553], [13.132, 0.45, 2.507], [10.235, 6.869, 10.48], [7.509, 12.839, 12.297], [11.124, 7.461, 4.363], [6.333, 9.838, 7.692], [13.155, 12.754, 5.62], [9.139, 6.573, 0.279], [4.424, 8.093, 8.105], [5.944, 3.596, 9.301], [3.585, 3.422, 10.121], [10.436, 7.874, 1.995], [12.236, 3.803, 0.908]], "Se": [[10.219, 10.297, 1.842], [5.91, 6.102, 3.006], [3.301, 1.383, 11.422], [5.67, 2.293, 2.112], [13.62, 11.409, 0.266], [0.236, 1.344, 13.165], [1.984, 13.594, 9.006], [4.327, 7.532, 10.455], [9.859, 12.602, 7.459], [5.955, 13.133, 1.397], [13.598, 11.335, 7.634], [7.803, 11.942, 4.624], [2.384, 2.907, 8.063], [9.641, 6.033, 5.549], [12.616, 7.86, 0.943], [7.222, 9.207, 12.499], [0.718, 6.087, 10.107], [1.487, 10.082, 10.918], [6.601, 9.667, 2.173], [1.299, 13.504, 5.174], [2.274, 7.494, 0.053], [8.749, 3.195, 1.502], [8.892, 0.015, 13.93], [13.281, 12.911, 11.025], [2.818, 12.521, 13.504], [2.565, 3.997, 0.638], [2.724, 0.734, 2.208], [9.327, 3.893, 8.535], [3.691, 3.358, 4.694], [13.689, 5.086, 13.727], [6.986, 8.587, 5.557]], "Si": [[5.517, 5.166, 13.467], [12.47, 10.02, 1.66], [1.516, 6.094, 6.145], [11.123, 13.632, 10.917], [3.685, 9.549, 11.299], [5.673, 3.914, 3.682], [13.973, 13.199, 8.851], [5.965, 11.841, 6.059], [4.973, 11.277, 2.265], [3.219, 5.702, 13.242], [3.219, 4.506, 6.655], [12.523, 1.465, 0.301], [4.043, 14.039, 0.474], [8.929, 8.001, 6.516], [12.979, 5.955, 4.535], [1.036, 11.341, 1.949], [0.966, 3.491, 13.049], [1.095, 13.466, 2.916], [10.775, 0.849, 12.895], [4.94, 1.343, 13.055], [2.049, 4.787, 11.394], [8.868, 1.767, 8.536], [8.962, 13.626, 5.603], [10.647, 0.237, 8.691], [7.614, 1.088, 6.598], [10.12, 4.358, 0.101], [3.101, 10.866, 0.885], [6.124, 8.591, 0.22], [4.741, 3.179, 0.207], [6.762, 6.402, 0.818]], "Te": [[2.106, 8.405, 6.953], [13.919, 2.321, 4.124], [9.562, 11.616, 10.956], [5.358, 0.024, 6.846], [6.988, 4.878, 11.424], [4.901, 11.41, 10.171], [10.388, 3.216, 11.974], [10.938, 9.467, 5.962], [7.656, 3.359, 5.312], [12.135, 8.827, 10.125], [8.272, 7.911, 8.933], [4.016, 11.175, 4.56], [1.099, 6.336, 3.642], [7.204, 0.812, 10.358], [13.39, 5.43, 6.955], [5.375, 5.663, 7.371], [13.861, 10.216, 3.81], [12.866, 1.006, 7.728], [10.388, 0.144, 3.522]]}}, "structure_relaxed_by_dft": {"cubic_cell_side_angstrom": 14.154, "positions_angstrom": {"Ge": [[9.913, 2.976, 3.809], [0.116, 7.889, 11.62], [12.245, 3.95, 3.325], [11.17, 9.979, 12.585], [3.906, 9.123, 13.608], [2.248, 11.183, 8.505], [7.505, 2.072, 12.658], [9.43, 8.101, 12.515], [13.093, 0.272, 2.487], [10.092, 7.017, 10.301], [7.484, 12.782, 12.293], [11.089, 7.41, 4.376], [6.097, 9.822, 7.685], [13.192, 12.725, 5.5], [9.113, 6.53, 0.255], [4.334, 8.011, 8.094], [5.97, 3.581, 9.245], [3.622, 3.418, 10.111], [10.372, 7.823, 2.009], [12.268, 3.766, 0.909]], "Se": [[10.192, 10.27, 1.796], [5.845, 6.08, 2.959], [3.325, 1.358, 11.395], [5.742, 2.328, 2.06], [13.619, 11.34, 0.208], [0.301, 1.32, 13.119], [1.996, 13.56, 9.058], [4.291, 7.5, 10.45], [9.799, 12.595, 7.515], [6.026, 13.024, 1.358], [13.675, 11.315, 7.636], [7.769, 11.876, 4.727], [2.437, 2.858, 8.029], [9.602, 6.045, 5.667], [12.582, 7.81, 0.975], [7.223, 9.154, 12.432], [0.698, 6.024, 10.053], [1.476, 10.09, 10.836], [6.61, 9.581, 2.151], [1.369, 13.434, 5.096], [2.304, 7.476, 0.051], [8.852, 3.112, 1.568], [8.873, 0.036, 13.92], [13.228, 12.881, 10.986], [2.842, 12.502, 13.474], [2.609, 3.975, 0.625], [2.935, 0.72, 2.256], [9.247, 3.922, 8.533], [3.536, 3.371, 4.603], [13.709, 5.068, 13.668], [6.829, 8.55, 5.52]], "Si": [[5.525, 5.134, 13.333], [12.443, 9.992, 1.619], [1.494, 6.064, 6.121], [11.079, 13.63, 10.92], [3.674, 9.546, 11.233], [5.567, 3.89, 3.675], [13.945, 13.228, 8.834], [5.934, 11.796, 6.089], [5.006, 11.211, 2.27], [3.228, 5.677, 13.187], [3.197, 4.482, 6.623], [12.568, 1.402, 0.326], [4.12, 13.989, 0.482], [8.805, 8.057, 6.434], [12.973, 5.922, 4.455], [1.066, 11.358, 1.902], [0.995, 3.465, 13.009], [1.174, 13.514, 2.806], [10.788, 0.853, 12.907], [4.999, 1.293, 12.998], [2.049, 4.76, 11.346], [8.781, 1.783, 8.539], [8.875, 13.635, 5.669], [10.583, 0.283, 8.707], [7.482, 1.13, 6.614], [10.127, 4.326, 0.148], [3.125, 10.84, 0.895], [6.128, 8.544, 0.178], [4.778, 3.155, 0.16], [6.718, 6.342, 0.775]], "Te": [[2.016, 8.367, 6.978], [13.96, 2.219, 4.029], [9.556, 11.575, 10.974], [5.273, 14.127, 6.925], [7.041, 4.932, 11.32], [4.965, 11.333, 10.039], [10.346, 3.214, 11.966], [10.843, 9.497, 5.893], [7.384, 3.432, 5.441], [12.098, 8.848, 10.195], [8.078, 8.067, 8.858], [4.035, 11.043, 4.591], [1.127, 6.424, 3.633], [7.15, 0.736, 10.329], [13.332, 5.342, 6.88], [5.345, 5.656, 7.35], [13.846, 10.251, 3.763], [12.795, 1.057, 7.749], [10.38, 0.334, 3.803]]}}, "run_times": ["melt and quench on a learned NEP in LAMMPS, and an anneal on PET-MAD-S 1.6, 6 runs (100 atoms): 783 to 899 s each on 4 vCPUs (Intel Xeon).", "r²SCAN+rVV10 relaxation in VASP, 6 runs (100 atoms): 367 to 1,435 s each on 16 vCPUs (AMD EPYC, Intel Xeon).", "r²SCAN response to a field in VASP, with no result, 2 runs: 96 to 2,701 s each on 16 vCPUs (AMD EPYC, Intel Xeon).", "r²SCAN+rVV10 elastic constants in VASP, 6 runs (100 atoms): 632 to 953 s each on 16 vCPUs (AMD EPYC, Intel Xeon).", "HSE06 levels in VASP, 4 runs (100 atoms): 135 to 361 s each on 16 vCPUs (AMD EPYC, Intel Xeon).", "r²SCAN optical spectrum in VASP, 4 runs (100 atoms): 414 to 657 s each on 16 vCPUs (AMD EPYC, Intel Xeon).", "r²SCAN response to a field in VASP, 2 runs (100 atoms): 1,214 to 2,034 s each on 16 vCPUs (AMD EPYC, Intel Xeon).", "r²SCAN+rVV10 force constants in VASP, 2 runs (100 atoms): 316 to 404 s each on 16 vCPUs (Intel Xeon)."]}